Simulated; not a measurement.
{"step": "Al(N(CH3)2)2(acac)* → Al(N(CH3)2)2* + acac*", "abbreviations": {"acac": "acetylacetonate, C5H7O2"}, "face": "Ni₂Al₃(10-11)", "about": "Part of a network of reactions for the thermal atomic layer deposition of Ni2Al3 on itself. The slab was cut from the crystal at rev-vdW-DF2's lattice (a = 4.023, c = 4.895 Å), and is 8.5 Å thick, with its lowest 56% of atoms held and Al outermost. In rev-vdW-DF2 it had the lowest surface energy of 27 endings of 9 low-index faces that aren't polar, each in its smallest cell, at chemical potentials midway between those of the film's equilibria with its two neighbouring solids. In rev-vdW-DF2's tests of this slab with Cl, CO and an adatom, a finer k-mesh than the energies' moved an energy of adsorption by up to 0.01 eV (0.9%), a wider cell (where the site was the same) by 0.01 eV (0.9%), and more held layers by 0.04 eV (2.9%), where the percentages are of those energies' mean size.", "method": "Plane-wave PAW DFT in our DFT code. rev-vdW-DF2 made the structures and vibrations, from starts that learned potentials proposed, and r²SCAN+rVV10, optB88-vdW and RPBE are single points on those structures. optB88-vdW is close kin to rev-vdW-DF2, so their agreement shows little, and RPBE has no dispersion, so it binds large fragments too weakly. A star marks what is adsorbed. Each fragment is alone in its cell on a clean face, where a film that grows is crowded and rough. Energies are electronic, with no zero-point energy unless they say so. The slab is Al96Ni48, with its lowest 80 atoms held, in a cell of 1.93 nm² by 27.5 Å, with a dipole correction. Its k-mesh is 2×2 shifted for structures and 3×3 for energies, which are extrapolated from a Gaussian smearing of 0.2 eV. Each energy had a search for lower electronic states. rev-vdW-DF2's also tested for a magnet, and the other methods have spin only where it found one. Wavenumbers are with the slab held still, so by the reduced mass the stretch of a bond to one of its atoms is too low, by up to about half where that atom is much the lighter. Reactants and products are each at their lowest found, and apart, from runs that aren't among those timed here. Free molecules and solids were relaxed in rev-vdW-DF2 too, in cells and meshes of their own, and each method has one cutoff for them and the slab. Atoms count as bonded within 1.22 times the sum of their covalent radii plus 0.1 Å, and hollows of different stacking aren't told apart.", "search": "The learned potential PET-MAD began 32 scans, and refined the lowest, which it also tried at 24 other places. Another learned potential climbed from 32 copies of the lowest tops. DFT tried 2 of the lowest paths, and a lower one may exist. Moves between sites and conformers are taken to be faster than the step. One calculator jumped between all these structures, which is the likely cause of any warning on its trajectory's energy.", "known_errors": ["Against 15 barriers of small molecules on Ru, Rh, Ir and NiAl, derived from measurements (three are those of functionals that match molecular beams, one of them RPBE), the mean absolute error was 0.41 eV (46% of the mean size) in rev-vdW-DF2, 0.50 (55%) in r²SCAN+rVV10, 0.35 (39%) in optB88-vdW and 0.16 (18%) in RPBE. On average rev-vdW-DF2 put the 7 from the gas 0.56 eV (77%) too low, the 5 splittings on the surface 0.29 eV (31%) too low and the 3 recombinations 0.28 eV (22%) too high. In rev-vdW-DF2, 29 differences between them of over 0.2 eV (0.87 on average) were 58% off, and 86% had the right sign. So rev-vdW-DF2 missed our pass mark (0.2 eV and 25%, with differences under 50% off and 85% right in sign). RPBE met it. Trends between faces are barely tested. No measured case had a halogen, a precursor or a large ligand, or was on Mo or a silicide.", "In all 26 whole reactions that were checked against tabulated enthalpies (of metal halides, carbonyls and RuO₄), all four methods put the way from the gaseous precursor to the film too far uphill, by a mean 1.6 to 1.9 eV a molecule (47% to 57% of the mean size). Their spread doesn't show this error, and how it's shared among the steps is unknown.", "A random 162 steps were searched again on PET-MAD alone, about three times as hard and from another seed. In rev-vdW-DF2 its top was over 0.1 eV lower (about 14% of a typical barrier) in 24, and that much higher in 11. Only 10 of the lower ones were converged saddles that lead to the products, and those were at most 0.5 eV lower.", "As a test of the program alone, VASP made r²SCAN+rVV10 single points on the same structures for 1099 steps of smaller fragments without spin. Its barriers differed from our DFT code's by a mean 0.004 eV (0.6% of their mean size), and by at most 0.03."], "outcome": "The top is a saddle that was converged on DFT's forces, with a negative curvature along its mode. DFT relaxations from its two sides gave the structures before and after it. Those could stop at 0.05 eV/Å, so either may be a shelf and no true minimum.", "top_above_the_reactants_eV": {"rev-vdW-DF2": 0.94, "r²SCAN+rVV10": 1.16, "optB88-vdW": 0.97, "RPBE": 0.95, "range": "0.22 eV, 22% of their mean size (0.22 eV without RPBE)"}, "top_above_the_free_molecule_eV": {"rev-vdW-DF2": -2.61, "r²SCAN+rVV10": -2.69, "optB88-vdW": -2.76, "RPBE": -0.26, "range": "2.50 eV, 120% of their mean size (0.15 eV without RPBE)", "signs": "agree"}, "reaction_energy_eV": {"rev-vdW-DF2": 0.07, "r²SCAN+rVV10": 0.1, "optB88-vdW": 0.16, "RPBE": 0.09, "range": "0.09 eV, 86% of their mean size (0.09 eV without RPBE)", "signs": "agree"}, "rates": {"about": "By transition-state theory, at kT/h over the highest in free energy of the top and the two sides, with no tunnelling, diffusion or count of equivalent paths. Where two fragments meet, a constant is per site, and is to be multiplied by both coverages. The adsorbate's atoms vibrate harmonically on a rigid slab, with imaginary modes and those under 50 cm⁻¹ raised to that, which understates the entropy of what is loosely bound.", "°C": [200, 300, 400], "forward": {"rev-vdW-DF2_zero_point_change_to_the_top_eV": -0.06, "rev-vdW-DF2_prefactor_over_the_top_at_300_°C_per_s": "1.3e+13", "log10_rate_constant_per_s": {"rev-vdW-DF2": [3.7, 5.4, 6.6], "r²SCAN+rVV10": [1.4, 3.5, 5.0], "optB88-vdW": [3.4, 5.1, 6.4], "RPBE": [3.6, 5.3, 6.5], "range": [2.3, 1.9, 1.6], "range_without_RPBE": [2.3, 1.9, 1.6]}}, "backward": {"rev-vdW-DF2_zero_point_change_to_the_top_eV": -0.05, "rev-vdW-DF2_prefactor_over_the_top_at_300_°C_per_s": "3.1e+13", "log10_rate_constant_per_s": {"rev-vdW-DF2": [4.7, 6.2, 7.4], "r²SCAN+rVV10": [2.7, 4.6, 6.0], "optB88-vdW": [5.4, 6.8, 7.8], "RPBE": [4.8, 6.4, 7.5], "range": [2.7, 2.2, 1.8], "range_without_RPBE": [2.7, 2.2, 1.8]}}, "from_the_gas": {"about": "Of an ideal gas that is trapped at every collision, and then either leaves or takes this step, on 15 sites a nm².", "collisions_per_site_and_s_at_10_Pa": [5500.0, 5000.0, 4600.0], "log10_chance_per_collision": {"rev-vdW-DF2": [0.0, 0.0, 0.0], "r²SCAN+rVV10": [0.0, 0.0, 0.0], "optB88-vdW": [0.0, 0.0, 0.0], "RPBE": [-5.8, -6.3, -6.5], "range": [5.8, 6.3, 6.5], "range_without_RPBE": [0.0, 0.0, 0.0]}}}, "in_rev-vdW-DF2": {"apart": {"Al(N(CH3)2)2(acac)*": "Al to 1 Al; O to 1 Al (×2); C to 1 Al; N to 1 Al", "Al(N(CH3)2)2*": "Al to 3 Al and 1 Ni; N to 1 Al (×2)", "acac*": "O to 1 Al; C to 1 Al (×2); O to 2 Al"}, "along_the_path": {"before": {"eV_against_the_top_on_the_structures_mesh": -0.63, "parting_Al1–O15_Å": 1.8, "bonded": "Al to 1 Al; O to 1 Al (×2); C to 1 Al; N to 1 Al"}, "top": {"eV_against_the_top_on_the_structures_mesh": 0.0, "parting_Al1–O15_Å": 2.19, "bonded": "Al to 3 Al; O to 1 Al; C to 1 Al (×2); O to 2 Al; N to 1 Al"}, "after": {"eV_against_the_top_on_the_structures_mesh": -0.43, "parting_Al1–O15_Å": 4.97, "bonded": "Al to 3 Al; O to 1 Al; C to 1 Al (×2); O to 2 Al; N to 1 Al"}}, "at_the_top": {"bonds_to_the_slab_Å": {"Al1–Al(s)": [2.65, 2.9, 3.0], "O7–Al(s)": [1.89], "C8–Al(s)": [2.38], "C10–Al(s)": [2.13], "O15–Al(s)": [1.9, 2.18], "N29–Al(s)": [2.04]}, "own_bonds_Å": {"C2–C6": 1.5, "C6–O7": 1.32, "C6–C8": 1.4, "C8–C10": 1.51, "C10–C11": 1.52, "Al1–O15": 2.19, "C10–O15": 1.51, "Al1–N20": 1.81, "C16–N20": 1.45, "N20–C21": 1.45, "Al1–N29": 1.98, "C25–N29": 1.49, "N29–C30": 1.48}, "bader_charge_e": -2.85, "bader_charges_e": {"Al1": 1.45, "C2": 0.01, "C6": 0.64, "O7": -1.34, "C8": -0.34, "C10": -0.18, "C11": 0.02, "O15": -1.44, "C16": 0.37, "N20": -1.4, "C21": 0.35, "C25": 0.27, "N29": -1.49, "C30": 0.29}, "work_function_eV": {"clean": 3.88, "with_it": 3.47}, "largest_move_of_a_slab_atom_Å": 0.34, "wavenumbers_cm-1": "40 61 72 83 91 99 110 122 132 141 157 164 170 183 198 200 213 238 242 249 262 273 280 286 295 311 341 352 383 400 455 475 483 496 513 575 620 684 704 812 878 879 936 972 980 994 999 1010 1056 1060 1068 1079 1087 1121 1123 1131 1158 1184 1197 1254 1332 1339 1350 1375 1393 1398 1403 1408 1412 1416 1420 1420 1424 1428 1431 1436 1450 1454 1470 1487 2826 2836 2841 2860 2874 2877 2879 2904 2944 2950 2966 2967 2984 2984 2986 3003 3013 3034 3041", "structure_Å": "Al1 0.00 0.00 2.30; C2 3.00 3.43 3.20; H3 4.04 3.44 3.55; H4 2.32 3.47 4.06; H5 2.81 4.34 2.60; C6 2.69 2.21 2.39; O7 1.50 2.22 1.80; C8 3.64 1.21 2.17; H9 4.58 1.34 2.72; C10 3.38 -0.22 1.78; C11 3.60 -1.16 2.96; H12 3.39 -2.20 2.67; H13 4.65 -1.11 3.29; H14 2.96 -0.88 3.81; O15 1.93 -0.34 1.34; C16 0.59 -0.18 5.18; H17 -0.21 -0.33 5.94; H18 0.98 -1.17 4.91; H19 1.41 0.36 5.70; N20 0.12 0.55 4.02; C21 -0.33 1.88 4.38; H22 -1.19 1.84 5.09; H23 -0.66 2.44 3.49; H24 0.46 2.47 4.88; C25 -2.11 -1.75 2.87; H26 -2.69 -0.91 2.46; H27 -2.67 -2.69 2.69; H28 -2.02 -1.61 3.96; N29 -0.77 -1.82 2.24; C30 -0.03 -2.91 2.92; H31 -0.48 -3.90 2.69; H32 -0.06 -2.77 4.01; H33 1.02 -2.94 2.58; Al(s) 1.34 1.37 0.13; Al(s) -0.88 -1.97 0.21; Al(s) -1.42 0.90 0.25; Al(s) 4.19 2.05 0.01; Al(s) 4.52 -0.77 0.07; Al(s) 1.75 -1.54 -0.13"}}, "notes": ["Whatever has over nine atoms other than H is in a wider cell than the rest. Each energy is taken against its own cell's clean slab.", "No barrier was sought between the gas and its adsorbed state."], "doubts": ["Some of these results are doubtful; see the notes after them."], "notes_on_the_results": {"doubts": ["On a rigid slab the saddle has no imaginary mode, so its lowest one is left out of the rates."]}, "run_times": ["a search for a fragment's poses with the learned potential PET-MAD (177 atoms): 1,713 s on 16 vCPUs (Intel Xeon).", "a search for a step's saddles with the learned potential PET-MAD (177 atoms): 3,217 s on 16 vCPUs (Intel Xeon).", "rev-vdW-DF2 search for a saddle and its ends in our DFT code, with the learned potential PET-MAD choosing the steps (177 atoms): 2,819 s on 16 vCPUs (Intel Xeon).", "rev-vdW-DF2 relaxation of a slab in our DFT code (144 atoms): 128 s on 16 vCPUs (Intel Xeon).", "rev-vdW-DF2 single point on a slab in our DFT code, with a search for lower electronic states, 2 runs (144 atoms): 99 to 707 s each on 16 vCPUs (AMD EPYC, Intel Xeon).", "r²SCAN+rVV10 single point on a slab in our DFT code, with a search for lower electronic states, 2 runs (144 to 177 atoms): 380 to 930 s each on 16 vCPUs (Intel Xeon).", "optB88-vdW single point on a slab in our DFT code, with a search for lower electronic states, 2 runs (144 to 177 atoms): 102 to 178 s each on 16 vCPUs (AMD EPYC, Intel Xeon).", "RPBE single point on a slab in our DFT code, with a search for lower electronic states, 2 runs (144 to 177 atoms): 76 to 140 s each on 16 vCPUs (AMD EPYC, Intel Xeon).", "searches for saddles and their ends with a learned potential, and not DFT (177 atoms): 42 s on one shared H100.", "a run of our DFT code that needed more memory (177 atoms): 1,072 s on 16 vCPUs (Intel Xeon).", "rev-vdW-DF2 single point on a slab in our DFT code, with a search for lower electronic states (177 atoms): 355 s on 32 vCPUs (AMD EPYC).", "rev-vdW-DF2 force constants of an adsorbate by finite differences in our DFT code, 6 runs (177 atoms): 849 to 2,910 s each on 16 vCPUs (AMD EPYC, Intel Xeon)."]}